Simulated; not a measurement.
{"formula": "Zn2(AsO4)(OH)", "space_group": "Pnnm", "property": "band gap", "method": {"name": "HSE06, without phonons or spin–orbit coupling, but for the values that name the coupling", "program": "dft", "known_error": "In our tests on crystals other than halides to which it gave 4 to 6 eV, HSE06 missed 14 measured band gaps by 0.4 eV on average, nearly always too narrow, and 28 edges of absorption by as much, either way."}, "notes": ["Coordinates of k are in the reciprocal axes of the conventional cell."], "structure": {"cell": {"a": 8.304, "b": 8.513, "c": 6.056}, "sites": [["Zn", "4e", 0, 0, 0.248], ["Zn", "4g", 0.1356, 0.3654, 0], ["H", "4g", 0.2147, 0.0853, 0], ["As", "4g", 0.2494, 0.7453, 0], ["O", "4g", 0.1047, 0.6059, 0], ["O", "4g", 0.1072, 0.1288, 0], ["O", "4g", 0.4268, 0.6462, 0], ["O", "8h", 0.229, 0.8636, 0.2236]], "relaxed_in": "r²SCAN", "starting_structure": "a measured one from the Crystallography Open Database"}, "values": {"band_gap_eV": 4.18, "gap_type": "indirect", "valence_top_at": "zone-boundary point k = (0, 0.5, 0.5)", "conduction_bottom_at": "Γ", "least_direct_gap_eV": 4.34, "least_direct_gap_at": "Γ", "band_gap_with_spin_orbit_eV": 4.18}, "ground_state": {"method": "r²SCAN", "program": "dft", "energy_above_hull_meV_per_atom": 0, "band_gap_eV": 2.8, "magnetic_order": "none"}, "notes_on_the_results": {"notes": ["Spin–orbit coupling doesn't change the gap in r²SCAN on this structure, and so is taken not to change HSE06's."]}, "run_times": {"this_property": ["HSE06 single point with band energies (36 atoms, 36 k-points, bands at 6 k-points): 48 s on 16 vCPUs (AMD EPYC).", "r²SCAN+SOC single point with band energies (36 atoms, 24 k-points, with a search for the band edges over many further k-points): 33 s on 16 vCPUs (AMD EPYC).", "Together these used 22 vCPU-minutes.", "Of these, the runs added for a study of the band edges with spin–orbit coupling (methods run: r²SCAN+SOC) used 8.8 vCPU-minutes.", "A calculation may also rest on runs that weren't added for it."]}}